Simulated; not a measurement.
{"formula": "ZrNb3O6", "space_group": "R-3", "property": "spin–orbit splittings at the band edges", "method": {"name": "r²SCAN with spin–orbit coupling", "program": "dft", "known_error": "In our tests on 11 semiconductors with no atom heavier than tellurium, r²SCAN's split-off energies were typically 5% under the measured ones (in Carrier and Wei, arXiv:cond-mat/0403409), while its gaps are usually too narrow, and its spin splittings have had only one test against measurement (Sakano et al., arXiv:1205.3005)."}, "notes": ["The bands, and so the gap, were made self-consistent with spin–orbit coupling, with no atom moved.", "The crystal has an inversion, which with time reversal keeps every level twofold, so no band's spins are split.", "Coordinates of k are in the reciprocal axes of the conventional cell.", "The remaining notes are on the crystal's structure and ground state.", "The gap in r²SCAN is typically 20 to 30% too narrow, by our tests."], "values": {"r²SCAN_gap_without_the_coupling_eV": 1.22, "r²SCAN_gap_with_the_coupling_eV": 1.22, "valence_top_at": "Γ", "conduction_bottom_at": "zone-boundary point k = (0, 0.5, 1)", "valence_spin_splitting_meV": 0, "valence_spin_splitting_coefficient_α_eV_Å": 0, "conduction_spin_splitting_meV": 0, "conduction_spin_splitting_coefficient_α_eV_Å": 0}, "structure": {"cell": {"a": 8.179, "c": 14.56}, "sites": [["Zr", "6c", 0, 0, 0.2232], ["Nb", "18f", 0.0217, 0.2093, 0.4224], ["O", "18f", 0.0219, 0.2042, 0.6722], ["O", "18f", 0.0799, 0.503, 0.8302]], "relaxed_in": "r²SCAN", "starting_structure": "a guess, made by putting other elements into another crystal's structure, and relaxing or resizing it with learned potentials"}, "ground_state": {"method": "r²SCAN", "program": "dft", "energy_above_hull_meV_per_atom": 0, "magnetic_order": "none"}, "notes_on_the_results": {"notes": ["Without the coupling, neither edge is a threefold level that lies clear of the other bands, so no split-off energy is given."]}, "run_times": {"this_property": ["r²SCAN+SOC single point with band energies (20 atoms, 50 k-points, with a search for the band edges): 5.5 min on 16 vCPUs (AMD EPYC)."]}}